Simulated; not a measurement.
{"material": "amorphous In₆Ge₅Se₈₉", "nominal_atomic_percent": {"Ge": 5.0, "In": 6.0, "Se": 89.0}, "how_its_cells_were_made": "A learned potential (a NEP) cooled 6 melts of about 100 atoms (starting temperature 1200 K) at 0.7 K/ps, under 0.3 GPa, and another, PET-MAD, annealed them. VASP, in r²SCAN+rVV10 without spin, then relaxed each glass's atoms and volume at 0 K. The melts were cooled under a load, which was chosen to bring six trial glasses near their measured densities. So fast a quench leaves more disorder than a real glass has, and the composition may really crystallise or unmix.", "cell": "Number 4 of 6. One cell's values scatter about the glass's.", "atoms_in_the_cell": {"Ge": 5, "In": 6, "Se": 89}, "structure": {"method": "A learned potential's quench, last relaxed in r²SCAN+rVV10 by our DFT code.", "cubic_cell_side_angstrom": 14.558, "positions_angstrom": {"Ge": [[5.51, 12.56, 13.99], [0.7, 5.56, 8.49], [4.25, 5.49, 0.43], [2.3, 13.01, 12.9], [12.57, 12.88, 10.01]], "In": [[3.85, 9.15, 7.67], [5.16, 10.33, 10.93], [0.14, 2.54, 6.72], [2.61, 12.89, 9.47], [5.49, 6.35, 10.48], [1.75, 11.08, 5.19]], "Se": [[6.45, 4.61, 0.78], [2.94, 3.78, 14.05], [14.44, 10.13, 3.6], [0.08, 14.55, 7.57], [11.05, 6.48, 12.05], [12.77, 10.04, 13.53], [7.78, 7.53, 11.06], [11.25, 0.85, 4.32], [14.5, 13.34, 4.61], [0.97, 8.44, 0.85], [3.69, 8.25, 10.15], [3.4, 0.31, 11.85], [5.04, 11.64, 7.01], [11.37, 14.39, 8.59], [6.3, 1.06, 0.99], [9.17, 13.35, 11.15], [8.55, 8.57, 0.64], [9.35, 10.82, 0.03], [13.15, 6.11, 13.06], [11.66, 11.42, 5.97], [9.98, 3.38, 13.91], [4.79, 5.04, 3.9], [1.48, 3.51, 1.42], [1.77, 7.32, 13.5], [5.2, 4.15, 11.71], [6.32, 5.96, 8.0], [9.4, 13.12, 8.84], [11.95, 7.61, 1.88], [0.37, 7.92, 8.32], [6.83, 5.58, 2.9], [10.25, 4.24, 8.79], [6.52, 8.17, 7.41], [5.11, 2.03, 4.44], [3.99, 3.22, 9.75], [10.34, 11.94, 4.03], [4.35, 10.31, 2.64], [5.58, 13.97, 12.0], [4.11, 7.49, 13.67], [1.76, 10.93, 7.83], [13.1, 2.11, 14.17], [0.03, 13.56, 12.93], [9.97, 8.28, 6.68], [5.35, 1.41, 9.17], [13.16, 10.75, 9.16], [2.68, 2.9, 7.23], [4.46, 1.04, 2.46], [9.76, 8.21, 2.56], [11.58, 0.66, 0.62], [11.8, 9.14, 5.47], [11.14, 9.64, 9.97], [6.91, 1.83, 7.41], [5.68, 8.93, 4.06], [9.57, 5.69, 13.69], [9.43, 13.95, 4.74], [2.45, 0.02, 7.52], [8.18, 2.2, 12.98], [7.52, 10.38, 4.38], [6.24, 10.44, 13.28], [12.08, 5.29, 2.21], [2.52, 5.28, 7.02], [2.8, 8.37, 5.4], [12.31, 5.13, 4.54], [5.43, 12.45, 9.29], [8.15, 3.87, 9.72], [1.4, 5.14, 10.76], [7.39, 11.17, 6.62], [11.2, 12.34, 11.91], [6.15, 0.32, 5.8], [14.4, 12.19, 2.46], [10.3, 2.98, 6.76], [8.73, 1.8, 10.77], [14.05, 4.31, 11.84], [3.32, 12.71, 0.43], [0.62, 1.52, 0.62], [13.34, 4.38, 7.89], [14.56, 14.18, 10.52], [10.58, 1.92, 2.37], [1.29, 0.62, 4.07], [14.28, 2.39, 4.17], [3.4, 6.35, 2.51], [0.48, 7.94, 6.01], [3.82, 12.12, 3.99], [0.32, 10.47, 14.36], [11.47, 10.95, 0.84], [11.03, 7.71, 8.71], [2.51, 11.14, 11.47], [7.47, 9.28, 9.59], [10.04, 4.55, 5.08], [7.09, 13.39, 0.99]]}}, "density": {"method": "The volume that VASP's r²SCAN+rVV10 gave after the learned potential's quench.", "known_error": "It was about 4% under the measured density in 32 chalcogenide glasses and films.", "g_per_cm3": 4.35}, "thermal_conductivity": {"method": "Calculated by the harmonic theory of Allen and Feldman, in r²SCAN+rVV10 without spin, by our plane-wave PAW DFT code. That relaxed the cell's atoms again at its volume, to 0.003 eV/Å, and found its force constants by perturbation theory, at 300 eV and Γ. They were interpolated to 4×4×4 wavevectors, with the long-ranged forces of the Born charges. A mode's diffusivity sums its couplings to the others by the heat flux, and we gave that sum's delta function a Gaussian's standard deviation of 0.36 meV, which is four spacings of the lower half of the modes. The modes have Bose–Einstein statistics, and the structure is frozen at every temperature. Anharmonicity, the long free paths of sound waves, any electrons' heat and a film's interfaces are left out.", "known_error": "It usually reads low, and it failed its check on changes. For about 35 chalcogenide glasses and films at room temperature, it gave a median of about 0.75 of the measured value, and 0.6 to 1.15 for eight in ten. Most bulk selenides read about 0.7, as did Ge₂Sb₂Te₅, the best-measured film, while one laboratory's films and two Te-rich glasses mostly read high. It followed the changes among bulk Ge–Ga–Se glasses, but among like tellurides it did worse than assuming none. Other temperatures are unchecked, and many such glasses soften or crystallise below 600 K.", "at_300_k_w_per_m_k": 0.122, "along_x_y_and_z_at_300_k_w_per_m_k": [0.106, 0.138, 0.123], "by_temperature_w_per_m_k": {"100 K": 0.114, "150 K": 0.119, "200 K": 0.121, "250 K": 0.122, "300 K": 0.122, "400 K": 0.123, "500 K": 0.123, "600 K": 0.123}}, "dielectric_response": {"method": "Perturbation theory in r²SCAN+rVV10 by our DFT code, on one shifted k-point, with the ions' part from the harmonic modes at Γ. One soft mode can dominate that part in a cell.", "known_error": "These weren't checked against measurements, and defect levels in a quenched cell's gap can inflate them. In 99 chalcogenide cells the electronic constant was a median 6% above that of a method in VASP, and the static one 9%.", "electronic_dielectric_constant": 7.18, "static_dielectric_constant": 9.93, "mean_born_charges_e": {"Ge": 2.34, "In": 2.72, "Se": -0.31}}, "run_times": ["r²SCAN+rVV10 relaxation, perturbation theory with a field and Allen–Feldman sums in our DFT code (100 atoms): 1,376 s on 16 vCPUs (AMD EPYC)."]}